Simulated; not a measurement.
{"material": "amorphous Hf₅₉Zr₃₅Ba₆ oxide", "nominal_atomic_percent": {"Ba": 2.04, "Hf": 20.07, "O": 65.99, "Zr": 11.9}, "how_its_cells_were_made": "The learned potential PET-MAD-S 1.6 cooled 6 melts of about 100 atoms (starting temperature 4200 to 4500 K) at 92 to 290 K/ps, with its pressure corrected to DFT's, to 45% of their starting temperature, and then to 300 K in a few ps. VASP, in r²SCAN+rVV10 without spin, then relaxed each glass's atoms and volume at 0 K. Springs kept the hot anions from pairing. So fast a quench leaves more disorder than a real glass has, and the composition may really crystallise or unmix.", "cell": "Number 2 of 6. One cell's values scatter about the glass's.", "atoms_in_the_cell": {"Ba": 2, "Hf": 20, "O": 66, "Zr": 12}, "structure": {"method": "A learned potential's quench, last relaxed in r²SCAN+rVV10 by our DFT code.", "cubic_cell_side_angstrom": 10.769, "positions_angstrom": {"Ba": [[6.08, 2.04, 6.78], [1.35, 9.89, 7.01]], "Hf": [[9.59, 2.08, 8.12], [2.84, 9.08, 0.28], [6.52, 6.05, 7.7], [10.59, 10.64, 0.34], [0.42, 3.84, 10.56], [5.17, 9.37, 8.76], [8.23, 4.54, 5.22], [8.17, 4.99, 10.42], [9.32, 7.68, 6.06], [2.79, 3.56, 4.04], [8.39, 10.71, 3.64], [2.23, 6.46, 5.54], [5.96, 7.25, 0.37], [0.25, 9.1, 3.42], [8.75, 9.72, 8.63], [2.96, 5.47, 1.39], [4.24, 8.56, 2.94], [3.3, 0.46, 4.13], [4.8, 4.16, 9.69], [10.57, 5.41, 2.91]], "O": [[8.96, 6.17, 4.16], [5.12, 10.4, 7.07], [10.35, 0.31, 9.04], [0.49, 3.43, 8.55], [7.82, 6.5, 1.14], [8.68, 2.99, 6.41], [10.0, 5.71, 9.93], [5.05, 5.47, 0.54], [10.32, 10.73, 4.67], [4.62, 5.61, 8.27], [7.94, 8.99, 6.85], [1.9, 0.21, 0.07], [6.67, 7.4, 4.8], [7.15, 6.6, 9.55], [8.48, 5.98, 6.77], [4.45, 2.73, 0.45], [4.84, 9.92, 4.3], [3.08, 7.47, 1.66], [6.29, 4.86, 6.04], [3.96, 2.94, 8.34], [5.06, 9.12, 0.98], [0.99, 9.0, 1.29], [8.97, 8.76, 4.26], [3.85, 7.24, 4.44], [1.53, 1.6, 3.51], [5.75, 7.16, 2.52], [3.27, 9.89, 9.18], [2.79, 5.07, 10.15], [8.99, 1.85, 3.34], [9.61, 8.94, 10.39], [10.15, 8.46, 7.69], [2.81, 7.75, 6.98], [7.37, 9.44, 2.29], [3.69, 4.85, 5.35], [3.31, 10.49, 2.1], [8.05, 0.77, 8.06], [0.94, 5.69, 1.06], [2.06, 2.61, 10.43], [0.46, 7.58, 5.15], [6.97, 9.22, 9.82], [9.21, 3.13, 9.96], [6.72, 4.22, 8.95], [6.74, 4.23, 3.66], [1.69, 5.57, 3.65], [8.47, 0.59, 0.26], [9.94, 10.33, 2.23], [0.2, 1.68, 6.67], [4.26, 4.68, 2.86], [4.02, 2.08, 2.99], [1.28, 3.55, 5.35], [3.34, 1.97, 5.48], [6.73, 1.39, 2.07], [2.1, 9.58, 4.17], [9.67, 4.27, 1.41], [0.04, 1.91, 0.97], [2.02, 3.68, 2.04], [4.34, 7.72, 9.83], [1.94, 5.34, 7.26], [2.27, 1.21, 7.92], [7.18, 3.64, 0.86], [5.71, 7.87, 7.4], [5.33, 0.49, 9.89], [1.64, 7.75, 9.9], [9.94, 3.96, 4.16], [7.14, 0.13, 5.13], [10.1, 7.38, 2.29]], "Zr": [[5.31, 5.72, 4.4], [10.62, 2.06, 4.73], [5.64, 3.19, 2.1], [1.97, 3.07, 7.19], [10.7, 7.36, 0.2], [6.58, 10.64, 0.65], [2.85, 6.59, 8.62], [6.18, 9.23, 5.8], [2.32, 1.73, 1.52], [3.33, 1.24, 9.48], [8.73, 2.34, 1.35], [7.86, 7.5, 2.96]]}}, "density": {"method": "The volume that VASP's r²SCAN+rVV10 gave after the learned potential's quench.", "known_error": "It was 4% from the measured density (root mean square) in 45 oxide glasses and dense films.", "g_per_cm3": 7.97}, "thermal_conductivity": {"method": "Calculated by the harmonic theory of Allen and Feldman, in r²SCAN+rVV10 without spin, by our plane-wave PAW DFT code. That relaxed the cell's atoms again at its volume, to 0.003 eV/Å, and found its force constants by perturbation theory, at 500 eV and Γ. They were interpolated to 4×4×4 wavevectors, with the long-ranged forces of the Born charges. A mode's diffusivity sums its couplings to the others by the heat flux, and we gave that sum's delta function a Gaussian's standard deviation of 1.1 meV, which is four spacings of the lower half of the modes. The modes have Bose–Einstein statistics, and the structure is frozen at every temperature. Anharmonicity, the long free paths of sound waves, any electrons' heat and a film's interfaces are left out.", "known_error": "It usually reads low, and it failed its check on films. For about 55 bulk oxide glasses at room temperature, it gave a median 0.8 of the measured value, and 0.65 to 1.1 for eight in ten. About a quarter of those were measured as diffusivities, which we multiplied by our own heat capacities. For 19 oxide and nitride films the median was 0.8 too, but that range was 0.5 to 1.6, and it predicted the changes between one laboratory's films no better than assuming none. In–Zn and In–Ga–Zn oxides read 0.45 to 0.75, and no oxide of Hf or Zr could be checked. Other temperatures are nearly unchecked, and the cold values can be much lower still, as Si₃N₄'s was at 100 K.", "at_300_k_w_per_m_k": 0.831, "along_x_y_and_z_at_300_k_w_per_m_k": [0.803, 0.82, 0.871], "by_temperature_w_per_m_k": {"100 K": 0.393, "150 K": 0.556, "200 K": 0.68, "250 K": 0.769, "300 K": 0.831, "400 K": 0.908, "500 K": 0.95, "600 K": 0.975}}, "dielectric_response": {"method": "Perturbation theory in r²SCAN+rVV10 by our DFT code, on a shifted 2×2×2 mesh, with the ions' part from the harmonic modes at Γ. One soft mode can dominate that part in a cell.", "known_error": "These weren't themselves checked against measurements. In 356 oxide cells both constants were a median 2% above those of a method in VASP, whose static constant erred by about 25% against measured oxides. That one was 1.6 to 1.8 times too high for five of nine films with much La or Zr, and only 0.4 to 0.6 of the four highest measured constants, those of Nb₂O₅, SrTa₂O₆, LaLuO₃ and a bismuth borate.", "electronic_dielectric_constant": 4.52, "static_dielectric_constant": 21.2, "mean_born_charges_e": {"Ba": 2.92, "Hf": 4.93, "O": -2.53, "Zr": 5.18}}, "notes_on_the_results": {"remarks": ["1 of the 6 melts showed Bragg peaks at first, and ended amorphous only when cooled again, faster."]}, "run_times": ["r²SCAN+rVV10 relaxation, perturbation theory with a field and Allen–Feldman sums in our DFT code (100 atoms): 794 s on 16 vCPUs (AMD EPYC)."]}